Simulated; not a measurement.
{"formula": "ScGa2", "space_group": "Cmmm", "property": "plasma frequency and Fermi velocity", "method": {"name": "r²SCAN", "program": "The DFT code and BoltzTraP2 26.3.1", "known_error": "In our tests on 28 metals, its plasma frequencies missed the measured ones by 13% in the median and were mostly too high, most of all in the magnets Fe and FeSn, at 1.7 and 2.6 times the measured."}, "notes": ["BoltzTraP2 interpolated the bands from 840 irreducible k-points. The sums over the Fermi surface are at 300 K, without spin–orbit coupling. The plasma frequency is Drude's, unscreened. All electrons are taken to have one mean free path λ, which isn't calculated. Correlations that make electrons heavier are left out.", "The remaining notes are on the crystal's structure and ground state.", "A real form can lie above another if it is made at high pressure or temperature. DFT can also misrank two forms, as r²SCAN puts rutile above anatase, and hcp Co above bcc."], "structure": {"cell": {"a": 4.078, "b": 12.599, "c": 4.123}, "sites": [["Sc", "4i", 0, 0.3473, 0], ["Ga", "2a", 0, 0, 0], ["Ga", "2c", 0.5, 0, 0.5], ["Ga", "4j", 0, 0.1772, 0.5]], "relaxed_in": "r²SCAN", "starting_structure": "a calculated one from the Materials Project"}, "values": {"plasma_frequency_eV": 4.84, "rms_fermi_velocity_1e5_m_per_s": 6.3, "resistivity_times_mean_free_path_1e-16_ohm_m2": 14.3, "lowest_plasma_frequency_eV": 4.34, "highest_plasma_frequency_eV": 5.65, "resistivity_times_mean_free_path_along_best_axis_1e-16_ohm_m2": 10.9, "resistivity_times_mean_free_path_along_worst_axis_1e-16_ohm_m2": 17.4}, "ground_state": {"method": "r²SCAN", "program": "dft", "energy_above_hull_meV_per_atom": 50, "magnetic_order": "none"}, "notes_on_the_results": {"notes": ["The plasma frequency is 5.65 eV along a, 4.43 along c and 4.34 along b, with a root mean square of 4.84. On their own k-mesh, these sums have 0.40 states per eV and atom at the Fermi level.", "The resistivity times λ is 10.9 × 10⁻¹⁶ Ω m² along a, 16.7 along c and 17.4 along b, with a harmonic mean of 14.3.", "The remaining notes are on the crystal's structure and ground state.", "The crystal lies 50 meV per atom above another structure of this formula, a measured one (COD 1523235) in space group Imma."]}, "run_times": {"this_property": ["r²SCAN single point with band energies (6 atoms, 400 k-points, bands at 132 k-points): 14 s on 4 vCPUs (AMD EPYC).", "r²SCAN single point with band energies, 4 runs (6 atoms, 400 k-points): from 7 s (bands at 320 k-points) to 12 s (bands at 840 k-points) on 16 vCPUs (AMD EPYC), summing to 36 s.", "BoltzTraP2, band interpolation and Boltzmann transport, 3 runs (6 atoms, 4 bands): from 5 s (132 irreducible k-points) to 8 s (840 irreducible k-points) on 4 vCPUs (AMD EPYC), summing to 19 s.", "Together these used 12 vCPU-minutes."]}}